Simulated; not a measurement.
{"formula": "YCu2Ge2", "space_group": "I4/mmm", "property": "vacancy", "of": {"defect": "Cu vacancy", "charge": 0}, "method": {"name": "r²SCAN supercell, relaxed in a fixed cell", "program": "dft", "known_error": "In 25 pure metals the vacancy's energy was 0.3 eV from the measured one on average and up to 1.1 eV off; no alloy or metallic compound was checked, and of magnetic compounds only two oxides, whose O vacancies were 0.3 and 0.9 eV too high."}, "notes": ["It is in a supercell of 60 atoms that repeats every 10.3 Å.", "In the compound the chemical potential of Cu is at most its element's, and wherever it is lower, the vacancy costs less by as much."], "structure": {"cell": {"a": 4.033, "c": 10.257}, "sites": [["Y", "2a", 0, 0, 0], ["Cu", "4d", 0, 0.5, 0.25], ["Ge", "4e", 0, 0, 0.3805]], "relaxed_in": "r²SCAN", "starting_structure": "a calculated one from the Materials Project"}, "values": {"formation_energy_with_its_atom_put_in_its_element_eV": 0.6, "the_same_with_no_atom_moved_eV": 0.82, "element_as": "fcc Cu (space group Fm-3m)", "change_of_net_moment_muB": 0.0}, "ground_state": {"method": "r²SCAN", "program": "dft", "energy_above_hull_meV_per_atom": 0, "magnetic_order": "none"}, "notes_on_the_results": {"notes": ["Relaxing moves the nearest atoms: 4 Ge by 0.16 Å inwards; 4 Cu by 0.02 Å outwards.", "A learned potential (PET-OMat) gave DFT its first guess, and found no other low minimum by pushing the atoms around this vacancy."]}, "run_times": {"this_property": ["The learned potential PET-OMat, relaxations of a supercell with a vacancy (59 atoms, 1 defect position): 32 s on 16 vCPUs (AMD EPYC).", "r²SCAN relaxation in a fixed cell, 2 runs (16 k-points, 4 steps): 27 s (60 atoms) and 30 s (59 atoms) on 16 vCPUs.", "r²SCAN single point, 4 runs (59 atoms): from 22 s (16 k-points) to 2.1 min (144 k-points) on 16 vCPUs (AMD EPYC), summing to 4.2 min.", "r²SCAN single point, 2 runs (5 atoms): 6 s (192 k-points) and 16 s (1,728 k-points) on 4 vCPUs (AMD EPYC).", "Together these used 93 vCPU-minutes.", "Its runs, timed or not, include those on the perfect crystal, but not any shared ones behind its element's energy."]}}